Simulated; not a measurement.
{"formula": "CuZnF6", "space_group": "R-3", "property": "phonon spectrum", "method": {"name": "harmonic phonons by finite displacements in r²SCAN", "program": "The DFT code for the forces and phonopy 4.13 for the interpolation, with our own scripts for the force constants and sums", "known_error": "In our tests on crystals that r²SCAN makes magnetic metals, the highest optical frequency at Γ, without any longitudinal shift, was typically 4% from the measured one and at worst 19% (12 crystals), but it gave a stable ferromagnet (hcp Co) a large imaginary mode in two programs."}, "notes": ["The force constants are from frozen waves at 4 distinct wavevectors, on a superlattice that is at least 9 Å across.", "The electrons are smeared by 0.15 eV, which weakens any anomaly that comes from the Fermi surface.", "The sums over the modes are given whether or not the crystal survives to each temperature, and leave out anharmonicity, thermal expansion, the electrons' part and the spins' part.", "The k-points can move a metal's low modes far: in our tests a denser mesh raised one by half in one metal, and made a large imaginary one real in another.", "The spectrum is that of this magnetic state, and weak moments that the real metal lacks could hide an instability.", "An instability that the Fermi surface causes between the calculated wavevectors could be missed, as could a weak one to a uniform strain.", "The Debye temperature is that of a Debye spectrum with the same mean frequency, and can lie far from the usual one, which rests on the sound waves.", "Wavevectors q are in the reciprocal axes of the conventional cell.", "The remaining notes are on the crystal's structure and ground state.", "Without a U, r²SCAN can turn an insulating oxide or halide with moments into a metal.", "r²SCAN can give a metal moments that are too large, or that the real one lacks, and can choose the wrong order."], "caution": "Some of these results are doubtful; see the notes after them.", "structure": {"cell": {"a": 4.955, "c": 13.111}, "sites": [["Cu", "3a", 0, 0, 0], ["Zn", "3b", 0, 0, 0.5], ["F", "18f", 0.0121, 0.3862, 0.7477]], "relaxed_in": "r²SCAN", "starting_structure": "a calculated one from the Alexandria database"}, "values": {"has_imaginary_modes": false, "highest_frequency_cm-1": 567, "optical_frequencies_at_gamma_cm-1": [124, 124, 188, 188, 192, 199, 228, 228, 248, 248, 261, 271, 300, 300, 348, 358, 358, 513, 558, 562, 562], "frequencies_at_zone_boundary_cm-1": {"q = (0, 1/2, 1)": [79, 80, 125, 126, 129, 167, 176, 190, 194, 226, 230, 237, 256, 265, 266, 299, 346, 348, 363, 371, 446, 556, 560, 563], "q = (1/2, 0, 1/2)": [95, 109, 115, 118, 126, 163, 178, 196, 204, 227, 241, 253, 276, 284, 287, 296, 313, 339, 429, 438, 478, 511, 514, 558], "q = (0, 0, 3/2)": [108, 108, 116, 116, 121, 166, 191, 191, 217, 217, 228, 236, 286, 286, 293, 311, 311, 320, 436, 436, 463, 511, 511, 555]}, "dispersion_cm-1": {"(ζ, 0, 0)": {"ζ = 0": [0, 0, 0, 124, 124, 188, 188, 192, 199, 228, 228, 248, 248, 261, 271, 300, 300, 348, 358, 358, 513, 558, 562, 562], "ζ = 3/8*": [71, 82, 107, 124, 127, 160, 186, 201, 202, 218, 239, 257, 267, 283, 289, 296, 310, 346, 385, 418, 466, 529, 549, 559], "ζ = 3/4*": [63, 99, 114, 128, 137, 157, 175, 197, 210, 221, 232, 247, 263, 286, 290, 307, 311, 361, 364, 431, 458, 511, 547, 566], "ζ = 9/8*": [74, 83, 111, 127, 129, 158, 186, 192, 215, 222, 229, 248, 272, 281, 288, 308, 312, 337, 381, 423, 459, 527, 547, 557], "ζ = 3/2": [79, 80, 125, 126, 129, 167, 176, 190, 194, 226, 230, 237, 256, 265, 266, 299, 346, 348, 363, 371, 446, 556, 560, 563]}, "(ζ, ζ, 0)": {"ζ = 0": [0, 0, 0, 124, 124, 188, 188, 192, 199, 228, 228, 248, 248, 261, 271, 300, 300, 348, 358, 358, 513, 558, 562, 562], "ζ = 1/6*": [41, 78, 85, 123, 127, 169, 190, 192, 207, 217, 246, 261, 262, 278, 288, 295, 300, 359, 362, 396, 486, 531, 554, 566], "ζ = 1/4*": [63, 103, 114, 123, 131, 157, 182, 188, 211, 217, 244, 254, 262, 284, 288, 296, 313, 362, 372, 428, 465, 510, 550, 566], "ζ = 1/3*": [86, 105, 114, 127, 141, 147, 176, 187, 211, 220, 235, 248, 262, 276, 285, 299, 333, 361, 374, 401, 451, 528, 553, 564], "ζ = 1/2": [79, 80, 125, 126, 129, 167, 176, 190, 194, 226, 230, 237, 256, 265, 266, 299, 346, 348, 363, 371, 446, 556, 560, 563]}, "(0, 0, ζ)": {"ζ = 0": [0, 0, 0, 124, 124, 188, 188, 192, 199, 228, 228, 248, 248, 261, 271, 300, 300, 348, 358, 358, 513, 558, 562, 562], "ζ = 3/8*": [28, 28, 41, 126, 126, 177, 188, 188, 213, 226, 226, 261, 261, 261, 270, 300, 300, 345, 362, 362, 505, 558, 558, 559], "ζ = 3/4*": [61, 61, 81, 128, 128, 163, 189, 189, 223, 223, 224, 257, 274, 278, 278, 305, 305, 338, 380, 380, 487, 546, 546, 558], "ζ = 9/8*": [90, 90, 112, 124, 124, 159, 190, 190, 219, 219, 228, 245, 284, 284, 285, 311, 311, 327, 414, 414, 470, 526, 526, 556], "ζ = 3/2": [108, 108, 116, 116, 121, 166, 191, 191, 217, 217, 228, 236, 286, 286, 293, 311, 311, 320, 436, 436, 463, 511, 511, 555]}}, "density_of_states": {"bin_width_cm-1": 40, "percent_of_modes": [1, 3, 9, 11, 10, 12, 12, 11, 6, 5, 3, 3, 1, 8, 3]}, "mean_frequency_cm-1": 277, "mean_frequency_by_element_cm-1": {"Cu": 313, "Zn": 210, "F": 282}, "debye_temperature_of_the_mean_frequency_K": 532, "widest_gap_cm-1": 0, "zero_point_energy_meV_per_atom": 51.5, "vibrational_free_energy_meV_per_atom": {"50 K": 51, "100 K": 49, "200 K": 38, "298 K": 18, "600 K": -83, "1000 K": -274}, "vibrational_entropy_J_per_K_mol_atoms": {"50 K": 1.5, "100 K": 6.0, "200 K": 15.7, "298 K": 23.5, "600 K": 39.4, "1000 K": 51.8}, "isochoric_heat_capacity_J_per_K_mol_atoms": {"50 K": 3.5, "100 K": 10.0, "200 K": 17.8, "298 K": 21.1, "600 K": 23.8, "1000 K": 24.5}, "isochoric_specific_heat_at_298_K_J_per_g_K": 0.694, "mean_on_site_force_constant_N_per_m": {"Cu": 477, "Zn": 210, "F": 111}, "rms_displacement_along_one_axis_at_298_K_Å": null, "rms_displacement_along_one_axis_at_0_K_Å": null, "rms_displacement_by_axis_at_298_K_Å": null}, "ground_state": {"method": "r²SCAN", "program": "dft", "energy_above_hull_meV_per_atom": 33, "magnetic_order": "ferromagnetic"}, "notes_on_the_results": {"notes": ["No mode is imaginary at the wavevectors that were calculated. Between them the interpolation dips to 7i cm⁻¹ in a few modes, which is probably its own error.", "The zone's boundary is listed only where a wave doubles the cell. The softest mode there has 42% of its kinetic energy on F, 30% on Zn and 28% on Cu, and moves the atoms mostly perpendicular to c. F moves furthest.", "The spectrum has no gap wider than 6 cm⁻¹.", "The displacements are unsettled and may be far off, and the sums at 50 to 200 K are less sure than the rest, since they rest on the longest waves, which the interpolation makes too soft.", "It's calculated as a metal, without LO–TO splitting, so if the real crystal has a gap, the top of each band of modes may be too low.", "The forces are those of its calculated ferromagnetic order at 0 K.", "The dispersion's lines are in the reciprocal axes of the conventional cell, and run from Γ up to the wave that doubles the primitive cell. A point with * is interpolated, which is least sure for the lowest branches, and can make a real mode imaginary. On a superlattice under 10 Å across, a low mode with * can be off by half or more, as one was in our test of HfVGe. Here the interpolation may well make the lowest modes too soft.", "The remaining notes are on the crystal's structure and ground state.", "The Cu ions lie on a symmetry axis and, by a rough count from the net moment, may have their d level partly filled, and no run started from a Jahn–Teller distortion that alternates from ion to ion. So r²SCAN could have missed a gap that needs such a distortion, or an order of the orbitals or charges."]}, "run_times": {"this_property": ["r²SCAN single point, 43 runs (spin-polarised): from 13 s (8 atoms, 10×10×10 k-mesh) to 77 s (16 atoms, 500 k-points) on 16 vCPUs, summing to 42 min.", "phonopy, phonon spectrum and thermal properties from given force constants (8 atoms): 2 s on 4 vCPUs (AMD EPYC).", "phonopy, phonon density of states from given force constants (8 atoms): 2 s on 4 vCPUs (AMD EPYC).", "phonopy, phonon dispersion from given force constants (8 atoms): 1 s on 4 vCPUs (AMD EPYC).", "Together these used 11 vCPU-hours."]}}